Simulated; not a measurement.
{"formula": "Ba3Sc4O9", "space_group": "R-3", "property": "spin–orbit splittings at the band edges", "method": {"name": "r²SCAN with spin–orbit coupling", "program": "dft", "known_error": "In our tests on 11 semiconductors with no atom heavier than tellurium, r²SCAN's split-off energies were typically 5% under the measured ones (in Carrier and Wei, arXiv:cond-mat/0403409), while its gaps are usually too narrow, and its spin splittings have had only one test against measurement (Sakano et al., arXiv:1205.3005)."}, "notes": ["The bands, and so the gap, were made self-consistent with spin–orbit coupling, with no atom moved.", "The crystal has an inversion, which with time reversal keeps every level twofold, so no band's spins are split.", "Coordinates of k are in the reciprocal axes of the conventional cell.", "The remaining notes are on the crystal's structure and ground state.", "The gap in r²SCAN is typically 20 to 30% too narrow, by our tests."], "structure": {"cell": {"a": 5.791, "c": 23.806}, "sites": [["Ba", "3a", 0, 0, 0], ["Ba", "6c", 0, 0, 0.4213], ["Sc", "6c", 0, 0, 0.1577], ["Sc", "6c", 0, 0, 0.2821], ["O", "9e", 0.5, 0, 0], ["O", "18f", 0.011, 0.4824, 0.4438]], "relaxed_in": "r²SCAN", "starting_structure": "a guess, made by putting other elements into another crystal's structure, and relaxing or resizing it with learned potentials"}, "values": {"r²SCAN_gap_without_the_coupling_eV": 4.1, "r²SCAN_gap_with_the_coupling_eV": 4.1, "valence_top_at": "zone-boundary point k = (0, 0, 1.5)", "conduction_bottom_at": "zone-boundary point k = (0.5, 0, 0.5)", "valence_spin_splitting_meV": 0, "valence_spin_splitting_coefficient_α_eV_Å": 0, "conduction_spin_splitting_meV": 0, "conduction_spin_splitting_coefficient_α_eV_Å": 0}, "ground_state": {"method": "r²SCAN", "program": "dft", "energy_above_hull_meV_per_atom": 0, "magnetic_order": "none"}, "notes_on_the_results": {"notes": ["Without the coupling, neither edge is a threefold level that lies clear of the other bands, so no split-off energy is given."]}, "run_times": {"this_property": ["r²SCAN+SOC single point with band energies (16 atoms, 49 k-points, with a search for the band edges over many further k-points): 20 s on 16 vCPUs (AMD EPYC)."]}}